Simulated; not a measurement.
{"property": "capture of carriers at a defect's level", "host": "α-Al₂O₃", "formula": "Al2O3", "space_group": "R-3c", "defect": "C on a site of O next to Zn on a site of Al", "symbol": "C_O–Zn_Al", "level": "(+3/+2)", "method": "Every value is calculated by DFT, and not measured, in our plane-wave PAW DFT code. Each is under its method's name: the screened hybrid HSE06; DD-r²SCAN, which is r²SCAN with a share of 1/ε∞ = 0.322 of unscreened exact exchange; the middle-range hybrid HISS; or plain r²SCAN, whose gap is too narrow. The cell has 190 sites, on r²SCAN's lattice, with one mean-value k-point and smooth cutoffs centred on 510 eV (HSE06 and HISS) and 540 eV (DD-r²SCAN and r²SCAN). Each charge's start came from a search of many sites, shapes and spins in r²SCAN and HSE06, on an earlier build. HSE06 relaxed those starts. To find two states that a downhill path joins, one charge's structure is then given the other charge and relaxed. Each method relaxed both states at those spins, and followed each along the line through the minima, with closed shells kept unpolarised. Lower electronic states were searched for at both minima's structures, and not at the other points. The points take a looser SCF tolerance than the default, which moved a test's energy by under 0.2 meV. Where the carrier leaves its orbital on the defect, the difference of the two curves is extended as a straight line. Levels have Kumagai and Oba's correction (Phys. Rev. B 89, 195205), and count from that method's own band edges. The ions beyond the cell are added, as a second vibration that a point charge displaces, to the relaxation energies, Huang–Rhys factors, light, barriers and cross-sections. Cross-sections follow Alkauskas, Yan and Van de Walle (Phys. Rev. B 90, 075202), on each method's anharmonic curves. All take HSE06's electron–phonon coupling with the bands within 26 meV of the edge, uncorrected for the cell's charge, and a point charge's Sommerfeld factor at HSE06's harmonic mean mass. That analysis is by our own code. There is no spin–orbit coupling, dispersion term, vibrational entropy or narrowing of the gap by vibrations.", "lab_check": {"result": "This kind missed most of the marks that were set before it was compared with measurements. Only its levels passed. The figures are HSE06's, mostly for Si, Ge and GaN, and no gate oxide or silicon nitride was checked.", "levels": "Passed in HSE06 and DD-r²SCAN, and missed in the other two. 55 of 57 were found, and missed by 0.13 eV on average (10% of the gap), and by up to 0.67. DD-r²SCAN's missed by 0.13, HISS's by 0.18 and r²SCAN's by 0.28. Differences within a host missed by 0.14 eV, which is 90% of their mean size, though those over 0.2 eV had the right sign in 93% of pairs. The only three in oxides (Ga₂O₃ and ZnO) were all about 0.4 eV too shallow (34 to 71% of their depth). HSE06's gaps of GaN and AlN are 8% too narrow, and the other hybrids' 5 to 16% too wide. Oxides' gaps may be further off.", "relaxation_energies": "Missed. 20 were too large by 0.17 eV on average (53% of the measured mean), as an offset and not a factor, and the other hybrids' were larger still. In GaN about 0.07 eV of that comes from how the measured ones are defined. Changes within a host were good to 28%, and those over 0.1 eV had the right sign in 96% of pairs. Ten phonon energies were 37% too low, largely as they leave out the ions beyond the cell.", "light": "Missed. All 16 energies were too low, by 0.45 eV on average (17%; DD-r²SCAN's missed by 12% and HISS's by 11%) and by up to 1.3 in ZnO, though changes over 0.2 eV within a host all had the right sign. Ten widths in GaN were within 11% on average, but their order was unreliable.", "cross_sections": "Missed badly. 30 of 44 got a value. The 16 that release under three times their relaxation energy were off by a median factor of 10, and by up to 10⁵. The other 14 were off by a median factor of about 6,000, and by up to 10¹⁰ or more, nearly all too low, as were all 7 at attractive centres.", "barriers": "Missed. The cross-sections' own had a value for only 11, which missed by 0.02 eV on average, or as much as their size. Of the 16 classical barriers on the curves, 8 were under 0.1 eV, and the rest were 0.12 to 2.3 eV. So a high barrier or a small cross-section here doesn't show that the real capture is slow."}, "known_error": "A random sample, of 69 levels of 25 defects, was repeated in HSE06 in a cell about twice as large, at one k-point. In gaps over 2 eV the levels moved by 0.3% of the gap on average, the relaxation energies by 1.5% of their mean and the barriers by 5% of theirs. In narrower gaps those were 1.3%, 7% and 27%, the last mostly in a few cases. Cross-sections typically moved under twofold, but at worst by over 10⁵ (in Ge). By the later, fuller set of those repeats, about one in nine distances between the minima, and one in seven Huang–Rhys factors, moved by 10% or more. Searching 26 crossings in all coordinates changed their barriers by about 20% of their mean, and lowered 5 by over 0.1 eV. In a small cell, VASP's HSE06 repeated 172 sums of the two relaxation energies to 0.3% of their mean in the wider gaps, and to 0.5% in the narrower. In one more it ended in another electronic state, and was 55% higher. A barrier that rests on an extended curve is rough. Searching 61 defects again, with three times the random moves, found a lower state at 7 of their 183 stable charges (4%).", "definitions": "Q is the mass-weighted distance along the straight line from the higher charge's minimum (x = 0) to the lower's (x = 1). A charge's relaxation energy is its energy at the other's structure above its own minimum. Its phonon energy is from the cell's curvature along Q about that minimum, and its Huang–Rhys factor counts the phonons in its relaxation. A barrier on the curves is the least classical energy at which the two states meet, with the carrier at its band's edge. Tunnelling or a crossing off the line can make a real activation energy far lower, and a repulsive centre's field adds to it. Marcus's is (released − λ)²/4λ, for the mean relaxation energy λ, where the two are within twofold. A capture is inverted if it releases more than the final charge's relaxation energy. Light's energies are vertical ones, between the level and that band's edge. They're given where they lie in the gap and both charges keep the carrier on the defect, and don't show that it glows. A width is at half height, for a Gaussian. It takes one vibration along the line for all those in the cell, and so is narrower than they would give wherever soft and stiff ones both take part. A cross-section is for direct capture by many phonons alone, into one final structure, and is the coefficient over √(3kT/m), with the density-of-states mass. It leaves out capture through excited or hydrogen-like states, other vibrations, Auger capture and light, so a real one can be far larger. The carrier is taken to be in its band, though many oxides trap holes by themselves. A host's atom between the sites, with an empty site beside it, has sometimes just swung aside by about 1 Å, with its bonds whole. A small v is a vacancy.", "notes_with_values_in_HSE06_unless_they_name_another_method": ["Some of these results are doubtful; see the notes after them."], "band_gap_eV": {"HSE06": 8.11, "DD-r²SCAN": 10.15, "HISS": 9.45, "r²SCAN": 7.15}, "level_above_valence_band_eV": {"HSE06": 2.12, "DD-r²SCAN": 3.03, "HISS": 2.66, "r²SCAN": 1.25}, "distance_between_the_minima_u½Å": {"HSE06": 1.78, "DD-r²SCAN": 1.81, "HISS": 1.85, "r²SCAN": 1.67}, "longest_move_of_an_atom_Å": {"HSE06": 0.23, "DD-r²SCAN": 0.23, "HISS": 0.24, "r²SCAN": 0.21}, "part_of_each_relaxation_energy_from_ions_beyond_the_cell_eV": 0.39, "states": [{"charge": 3, "net_spin_μB": 0, "structure_in_HSE06": "One Zn lies 0.34 Å from a 6-fold site of Al, with 5 O at 1.83 to 2.39 Å and 1 C at 2.13 Å. One C lies between the sites, with 2 O at 1.30 to 1.31 Å and 1 Zn at 2.13 Å. A 4-fold site of O is empty, 1.89 Å from the Zn and 1.45 Å from the C. Those two atoms are 2.13 Å apart. Of the host's other atoms, these have drawn apart: O–Al from 1.97 to 2.74 Å.", "relaxation_energy_eV": {"HSE06": 1.57, "DD-r²SCAN": 1.72, "HISS": 1.73, "r²SCAN": 1.39}, "phonon_energy_meV": {"HSE06": 57, "DD-r²SCAN": 60, "HISS": 58, "r²SCAN": 57}, "Huang_Rhys_factor": {"HSE06": 24.0, "DD-r²SCAN": 26.0, "HISS": 27.0, "r²SCAN": 21.0}}, {"charge": 2, "net_spin_μB": 1, "structure_in_HSE06": "One Zn lies on a 6-fold site of Al, with 5 O at 1.85 to 2.29 Å and 1 C at 2.11 Å. One C lies between the sites, with 2 O at 1.41 to 1.42 Å, 1 Zn at 2.11 Å and 1 Al at 2.18 Å. A 4-fold site of O is empty, 1.84 Å from the Zn and 1.29 Å from the C. Those two atoms are 2.11 Å apart. Of the host's other atoms, these have drawn apart: O–Al from 1.97 to 2.67 Å.", "relaxation_energy_eV": {"HSE06": 1.75, "DD-r²SCAN": 1.87, "HISS": 1.89, "r²SCAN": 1.62}, "phonon_energy_meV": {"HSE06": 60, "DD-r²SCAN": 62, "HISS": 61, "r²SCAN": 61}, "Huang_Rhys_factor": {"HSE06": 26.0, "DD-r²SCAN": 27.0, "HISS": 28.0, "r²SCAN": 24.0}}], "electron_capture": {"reaction": "C_O–Zn_Al(+3) + e⁻ → C_O–Zn_Al(+2)", "centre": "attractive", "energy_released_eV": {"HSE06": 5.99, "DD-r²SCAN": 7.12, "HISS": 6.78, "r²SCAN": 5.9}, "barrier_rests_on_an_extended_curve_in": "HSE06, DD-r²SCAN, HISS and r²SCAN", "barrier_on_the_curves_eV": {"HSE06": "over 2.5", "DD-r²SCAN": "over 2.5", "HISS": "over 2.5", "r²SCAN": "over 2.5"}, "Marcus's_barrier_eV": {"HSE06": "over 2.5", "DD-r²SCAN": "over 2.5", "HISS": "over 2.5", "r²SCAN": "over 2.5"}, "emitted_light_eV": {"HSE06": 4.24, "DD-r²SCAN": 5.25, "HISS": 4.89, "r²SCAN": 4.28}, "its_width_at_0_K_eV": {"HSE06": 0.83, "DD-r²SCAN": 0.87, "HISS": 0.86, "r²SCAN": 0.82}, "absorbed_light_that_frees_the_carrier_eV": {"HSE06": 7.56, "DD-r²SCAN": 8.84, "HISS": 8.51}, "doubts_on_the_cross_section": "In HSE06 the capture releases over three times its relaxation energy, where one vibration gives far too little, and other routes usually take over. An attractive centre often captures much faster through its hydrogen-like states.", "direct_multiphonon_cross_section_at_300_K_cm²": {"HSE06": "under 1e-24", "DD-r²SCAN": "under 1e-24", "HISS": "under 1e-24", "r²SCAN": "under 1e-24"}, "in_HSE06": {"coupling_eV_per_u½Å": 0.05, "coupling_taken_at": "C_O–Zn_Al(+2)", "Sommerfeld_factor_at_300_K": 30.0}}, "hole_capture": {"reaction": "C_O–Zn_Al(+2) + h⁺ → C_O–Zn_Al(+3)", "centre": "repulsive", "energy_released_eV": {"HSE06": 2.12, "DD-r²SCAN": 3.03, "HISS": 2.66, "r²SCAN": 1.25}, "barrier_on_the_curves_eV": {"HSE06": 0.06, "DD-r²SCAN": 0.31, "HISS": 0.15, "r²SCAN": 0.0}, "Marcus's_barrier_eV": {"HSE06": 0.03, "DD-r²SCAN": 0.21, "HISS": 0.1, "r²SCAN": 0.01}, "emitted_light_eV": {"HSE06": 0.56, "DD-r²SCAN": 1.31, "HISS": 0.93}, "its_width_at_0_K_eV": {"DD-r²SCAN": 0.78}, "absorbed_light_that_frees_the_carrier_eV": {"HSE06": 3.87, "DD-r²SCAN": 4.9, "HISS": 4.55, "r²SCAN": 2.87}, "doubts_on_the_cross_section": "With the coupling at C_O–Zn_Al(+2) instead, HSE06 gives 1.9e-22 cm². A point charge overstates the repulsion of so heavy or weakly screened a carrier.", "direct_multiphonon_cross_section_at_300_K_cm²": {"HSE06": 5.7e-21, "DD-r²SCAN": 7.4e-23, "HISS": 1e-21, "r²SCAN": 1.5e-20}, "its_range_among_the_hybrids_in_decades": 1.9, "in_HSE06": {"coupling_eV_per_u½Å": 0.02, "coupling_taken_at": "C_O–Zn_Al(+3)", "Sommerfeld_factor_at_300_K": 5.9e-06, "coefficient_at_300_K_cm³_per_s": 4.5e-14, "cross_section_cm²": {"150 K": 1.3e-22, "450 K": 3.6e-20}, "its_activation_energy_near_300_K_eV": 0.12}}, "agreement_between_methods": {"the_level_lies": {"in the gap's lower half": "HSE06, DD-r²SCAN, HISS and r²SCAN"}, "the_lower_barrier_on_the_curves_is": {"the hole's": "HSE06, DD-r²SCAN, HISS and r²SCAN"}, "the_electron's_capture_is": {"inverted": "HSE06, DD-r²SCAN, HISS and r²SCAN"}, "the_hole's_capture_is": {"inverted": "HSE06, DD-r²SCAN and HISS", "not inverted": "r²SCAN"}, "range_of_λ_among_the_hybrids_as_percent_of_its_mean": 9}, "atoms_in_HSE06": {"orbital_that_takes_the_carrier": "By Löwdin's projections at x = 0.5 and one k-point, which can make like atoms differ, it has 55% on C1 (mostly p), 10% on O1 (mostly p) and 10% on O2 (mostly p), and 0% on the half of the atoms that is furthest from the defect.", "bonds_and_near_distances_that_change_most_Å_from_+3_to_+2": ["Al1–C1 2.486 → 2.179", "O2–Al5 2.324 → 2.161", "O1–Zn1 2.387 → 2.265", "O2–C1 1.312 → 1.419", "O1–C1 1.302 → 1.407", "O2–Al2 1.991 → 1.897"], "columns": "atom | place at x = 0, in Å from the defect's middle | move to x = 1, in Å | moments at x = 0 and 1, in μB | Bader charges likewise", "nearest_atoms": ["Zn1 | 0.80 -0.96 0.05 | -0.01 0.05 -0.04 | 0.00 0.06 | 1.32 1.32", "C1 | -0.75 0.32 -0.64 | -0.04 0.10 0.20 | 0.00 0.48 | 1.09 0.35", "O1 | -1.04 -0.66 -1.44 | 0.05 0.04 0.08 | 0.00 0.10 | -1.44 -1.43", "O2 | -0.90 1.46 -1.28 | 0.00 0.12 0.04 | 0.00 0.09 | -1.46 -1.47", "O3 | 2.53 -0.95 0.63 | -0.01 -0.01 0.00 | 0.00 0.00 | -1.60 -1.61", "O4 | -0.37 -2.33 0.63 | 0.01 0.01 0.01 | 0.00 0.00 | -1.61 -1.62", "Al1 | -1.89 0.48 1.56 | 0.03 -0.01 -0.10 | 0.00 0.05 | 2.57 2.56", "O5 | 1.40 -2.08 -1.63 | 0.02 -0.01 0.00 | 0.00 0.00 | -1.66 -1.67", "Al2 | 0.95 1.97 -0.76 | -0.04 -0.05 -0.03 | 0.00 0.04 | 2.58 2.58", "Al3 | 0.74 2.00 2.06 | -0.01 0.00 -0.02 | 0.00 0.00 | 2.57 2.57", "O6 | 1.43 0.48 -1.64 | 0.05 -0.01 -0.04 | 0.00 0.04 | -1.64 -1.67", "Al4 | -1.89 0.52 -2.69 | 0.06 0.00 0.09 | 0.00 0.01 | 2.58 2.58", "O7 | -0.03 3.00 0.57 | 0.01 0.04 0.03 | 0.00 0.00 | -1.72 -1.72", "Al5 | -1.74 3.31 -0.15 | 0.02 -0.03 -0.02 | 0.00 0.01 | 2.58 2.59"]}, "curves_in_HSE06": {"columns": "x | Q in u½Å | the cell's energy in eV above its own minimum, of C_O–Zn_Al(+3) | of C_O–Zn_Al(+2). Brackets mark a point that the curve leaves out, as one charge's electrons are changing their state there or before it, and a dash one that wasn't obtained.", "points": ["-1.41 | -2.51 | 2.600 | (7.157)", "-1.04 | -1.85 | 1.403 | 5.492", "-0.69 | -1.22 | 0.605 | 3.808", "-0.34 | -0.60 | 0.146 | 2.415", "0.00 | 0.00 | 0.000 | 1.353", "0.25 | 0.45 | 0.076 | 0.764", "0.50 | 0.89 | 0.302 | 0.341", "0.75 | 1.34 | 0.669 | 0.086", "1.00 | 1.78 | 1.171 | 0.000", "1.32 | 2.35 | 1.999 | 0.144", "1.65 | 2.94 | 3.064 | 0.609", "1.98 | 3.53 | 4.316 | 1.414", "2.31 | 4.12 | (5.780) | 2.622"]}, "repeats": {"HSE06_in_80_sites_at_one_k_point": {"level_above_valence_band_eV": 2.1, "distance_u½Å": 1.66, "relaxation_energies_eV": [1.58, 1.72], "barriers_eV": {"electron": "over 2.5", "hole": 0.05}, "sum_of_that_cell's_own_two_relaxation_energies_at_those_structures_eV": {"HSE06 in our DFT code": 2.252, "HSE06 in VASP 6.6.1, at 600 eV": 2.251, "the RPA on HSE06's orbitals, in our DFT code, for which one k-point is rough, above all in a narrow gap": 2.351}}, "HSE06_in_380_sites_at_one_k_point": {"level_above_valence_band_eV": 2.14, "distance_u½Å": 1.86, "relaxation_energies_eV": [1.56, 1.75], "barriers_eV": {"electron": "over 2.5", "hole": 0.07}, "cross_sections_at_300_K_cm²": {"electron": "under 1e-24", "hole": 3.5e-20}}, "hole's_barrier_in_HSE06_by_a_search_in_all_coordinates_eV": "0.06, by extrapolation"}, "host_crystal": {"primitive_cell_Å": ["-4.7596 0.0000 0.0000", "2.3798 -4.1219 0.0000", "-2.3798 1.3740 4.3321"], "supercell_matrix": [[-2, -3, -1], [0, 2, -1], [3, 0, -1]], "nearest_image_Å": 12.7, "means_over_directions_in_r²SCAN": {"optical_permittivity": 3.1, "static_permittivity": 10.1, "mean_longitudinal_optical_phonon_meV": 108}, "masses_of_one_band_and_valley_in_HSE06": {"electron": {"density_of_states": 0.38, "harmonic_mean": 0.38}, "hole": {"density_of_states": 2.1, "harmonic_mean": 0.9}}}, "notes_on_the_results": {"notes_with_values_in_HSE06_unless_they_name_another_method": ["This C_O–Zn_Al(+3) lies 0.48 eV above the lowest that was found at that charge, and so is metastable. The level between the two charges' lowest states is at 2.61 eV from the valence band's edge.", "In C_O–Zn_Al(+3), C has left its site.", "The search for starts, in HSE06 or r²SCAN, met a state well under its own lowest C_O–Zn_Al(+3), at this charge or another, in which the host had rearranged further or another defect had formed. That state wasn't taken as a start.", "In C_O–Zn_Al(+2), C has left its site."]}, "run_times": ["HSE06 relaxation and search for lower electronic states in our DFT code, 4 runs (190 atoms): 19 to 31 s each on one H100.", "HSE06 in our DFT code: both charges' relaxations, the points of both curves, and the searches for lower electronic states, 3 runs (80 to 380 atoms): 81 to 462 s each on one H100.", "HSE06 relaxation of the perfect supercell, and band edges in the primitive cell, in our DFT code, 3 runs (80 to 380 atoms): 9 to 22 s each on one H200.", "HSE06 electron–phonon couplings with the band edges in our DFT code, 2 runs (190 to 380 atoms): 110 to 371 s each on one H100.", "DD-r²SCAN in our DFT code: both charges' relaxations, the points of both curves, and the searches for lower electronic states (190 atoms): 205 s on one H100.", "DD-r²SCAN relaxation of the perfect supercell, and band edges in the primitive cell, in our DFT code (190 atoms): 14 s on one H200.", "HISS in our DFT code: both charges' relaxations, the points of both curves, and the searches for lower electronic states (190 atoms): 216 s on one H100.", "HISS relaxation of the perfect supercell, and band edges in the primitive cell, in our DFT code (190 atoms): 28 s on one H200.", "r²SCAN in our DFT code: both charges' relaxations, the points of both curves, and the searches for lower electronic states (190 atoms): 680 s on 32 vCPUs (AMD EPYC 9755).", "r²SCAN relaxation of the perfect supercell, and band edges in the primitive cell, in our DFT code (190 atoms): 12 s on 32 vCPUs (AMD EPYC).", "HSE06 search for the two states' crossing in all coordinates, in our DFT code (190 atoms): 201 s on one H100.", "two points in the RPA on HSE06's orbitals in our DFT code, in the small cell, 2 runs (80 atoms): 78 to 122 s each on one H100."]}